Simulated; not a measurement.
{"formula": "FrSbBrF3", "space_group": "P-1", "property": "electric field gradients and quadrupole couplings", "method": {"name": "r²SCAN", "program": "dft", "known_error": "In our tests on 74 crystals, 83 quadrupole couplings of various elements lay typically 10% from the measured ones, and within 25% four times in five, though small ones can be far off."}, "notes": ["The gradients are for atoms at rest. Vzz is the tensor's principal value of largest size. A coupling is the size of eQVzz/h, for the isotope's tabulated quadrupole moment Q (Stone, IAEA, INDC(NDS)-0833, 2021). A site's number counts its element's sites in the structure's order.", "Spin–orbit coupling is left out, which can move the gradients at and beside Sb. In our tests it moved some heavy elements' by next to nothing, and Bi's in Bi₂Se₃ by over half.", "We haven't compared a gradient at Fr with measurement, so the known error doesn't cover it.", "The remaining notes are on the crystal's structure and ground state.", "Nearly all the compounds of Fr from which the hull is built are copies of like elements' compounds, so a missing competing phase is likelier than usual.", "The gap of a halide in r²SCAN is typically 25 to 35% too narrow, by our tests."], "structure": {"cell": {"a": 4.645, "b": 8.194, "c": 9.372, "alpha": 111.96, "beta": 98.64, "gamma": 102.94}, "sites": [["Fr", "2i", 0.0071, 0.1759, 0.3442], ["Sb", "2i", 0.3238, 0.6422, 0.2013], ["Br", "2i", 0.4477, 0.2676, 0.0595], ["F", "2i", 0.2332, 0.2872, 0.7176], ["F", "2i", 0.311, 0.6097, 0.3994], ["F", "2i", 0.3868, 0.9077, 0.3198]], "relaxed_in": "r²SCAN", "starting_structure": "a guess, made by putting other elements into another crystal's structure, with its cell estimated from like compounds, by learned potentials and a fit to DFT's volumes"}, "values": {"sites": {"Fr": {"Vzz_1e21_V_per_m2": -2.62, "asymmetry": 0.36}, "Sb": {"Vzz_1e21_V_per_m2": -31.8, "asymmetry": 0.17, "isotope": "121Sb", "quadrupole_coupling_size_MHz": 417, "highest_NQR_line_MHz": 124}, "Br": {"Vzz_1e21_V_per_m2": -11.1, "asymmetry": 0.17, "Vzz_axis": "at 90° to its shortest bond (to Sb)", "isotope": "79Br", "quadrupole_coupling_size_MHz": 82.6, "highest_NQR_line_MHz": 41.5}, "F1": {"Vzz_1e21_V_per_m2": 12.9, "asymmetry": 0.06}, "F2": {"Vzz_1e21_V_per_m2": 10.8, "asymmetry": 0.07}, "F3": {"Vzz_1e21_V_per_m2": 11.2, "asymmetry": 0.08}}}, "ground_state": {"method": "r²SCAN", "program": "dft", "energy_above_hull_meV_per_atom": 0, "magnetic_order": "none"}, "notes_on_the_results": {"notes": ["By Löwdin's projections, Br's p orbital along the axis of Vzz holds 1.94 electrons, and the two across it 1.81 each on average. These counts move charge from anions to cations, so they compare only between sites with like neighbours, and to about 0.03 electron. In our tests an imbalance of under 0.2 electron followed the gradient poorly."]}, "run_times": {"this_property": ["r²SCAN single point with electric field gradients (12 atoms, 160 k-points): 19 s on 16 vCPUs (Intel Xeon).", "r²SCAN single point (12 atoms, 160 k-points): 41 s on 16 vCPUs (Intel Xeon).", "Together these used 16 vCPU-minutes."]}}